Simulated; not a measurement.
{"material": "amorphous SiO₂/largely crystalline HfO₂ with an oxide layer of 50% Sr and 50% Ti", "family": "dipole layers between amorphous silica and largely crystalline hafnia", "design": {"dopant": "Sr", "codopant": "Ti", "share": 50}, "added_cations_1e14_per_cm2": {"Sr": 3.63, "Ti": 3.63}, "method": "Learned potentials made this structure. NEP89 quenched the two films, and PET-MAD relaxed them, and then, with every mass set to 25 u, melted the middle of the stack at 5000 K, held it at 3200 K for 4.5 ps, cooled it to 1400 K in 9 ps and then to 100 K, and relaxed it. r²SCAN at 500 eV (PAW, Γ point, dipole correction) then relaxed it for up to 12 steps, towards 0.12 eV/Å. Atoms tagged 0 stayed where the potentials put them, and those tagged 2 moved as one body. The undoped stacks' and crystalline oxides' values were calculated beforehand in the DFT code, with the same PAW files. A threshold shift is the vacuum step of a blank, which is the same stack with a layer of HfO₂, less this stack's.", "check_against_measurements": "This method missed its check: for six elements, differences between mean shifts were 0.32 V off, where 0.25 was allowed and predicting no change gives 0.44. That supports a large change's direction, and not its size. The other quantities are unchecked. Measured with Sr alone, in other stacks: the most negative of five caps of unknown dose (Kirsch et al., Applied Physics Letters, 2008), whose shifts were 0.25 to 0.6 V in size (Sivasubramani et al., VLSI Symposium 2007). Measured with Ti alone, in other stacks: about +0.25 V for 1 nm of its oxide (Maeng et al., Applied Physics Letters 96, 082905, 2010).", "limits": "There is no silicon channel, gate metal or fixed charge, and the layer was put at the interface by hand. The potentials have no explicit long-range electrostatics. PET-MAD's energies favour large dipoles more than r²SCAN's do, so it probably exaggerates differences between layers. The slab's free faces can set its gap. The melt's height is fixed by an assumed volume for each oxide, which the added thickness mostly repeats.", "note": "This is one small glass. Its step scatters from glass to glass by 0.6 to 1.2 V, depending on the layer, so only the mean of many is a prediction. A state's shares are as the DFT code divides it among the atoms, and another division would give other shares.", "zero_of_the_shifts": "The blank only adds HfO₂ to HfO₂, which should shift nothing, yet its vacuum step lies 0.26 ± 0.05 V from that of the stack with no layer, for an unknown cause. So the zero of these shifts is unsure by about that much, and those from the blank were mostly more negative than the measured ones.", "threshold_shift_of_all_cells_V": {"mean": -0.597, "standard_error": 0.075, "cells": 128, "mean_from_the_stack_with_no_layer": -0.332}, "r2SCAN": {"vacuum_step_hafnia_less_silica_eV": -1.479, "slab_gap_eV": 3.56, "highest_filled_state_shares": {"Si": 0.04, "O": 0.94, "Hf": 0.0, "Ti": 0.0, "Sr": 0.02}, "lowest_empty_state_shares": {"Si": 0.01, "O": 0.21, "Hf": 0.01, "Ti": 0.76, "Sr": 0.01}, "threshold_shift_V": -0.03, "largest_force_left_eV_per_angstrom": 0.048, "dopants": {"Sr": {"effective_coordination_number": 5.29, "oxygen_bond_angstrom": 2.5, "share_of_its_oxygens_on_Si": 0.48, "share_of_its_oxygens_on_Hf": 0.43}, "Ti": {"effective_coordination_number": 4.0, "oxygen_bond_angstrom": 1.847, "share_of_its_oxygens_on_Si": 0.24, "share_of_its_oxygens_on_Hf": 0.59}}, "Si_O_Si_bridges": 44, "oxygens_on_one_Si": 8, "O_O_bonds": 0}, "structure_from_the_learned_potentials": {"cell_angstrom": [10.5, 10.5, 29.0], "elements": "Si O O O O O O Si O Si O O Si O Si Si O O O O O O O Si O Si Si Si O Si O O Si O Si O O O Si Si O O O O O O Si Si O O O O O O Si Si O O O O O Si Si O O O O Si O Si O Si O Hf Hf O Hf Hf Hf O O Hf Hf O O Hf Hf O Hf O O O O O O O Hf O Hf Hf O O O Hf O O O O O O Hf O O Hf O O O Hf O O O Hf O O O Hf O Hf O O O O O O O Hf Hf O Hf Hf O O O O Ti O Sr O O O Sr O Ti O O Ti O Sr O O O O Ti Sr", "tags": "00010101010100010110011010101001110000010110100111100011001011001011111012222121222122121121212221111221221122111111122222211221112121211221211111111111111111111111", "positions_angstrom": [[4.192, 7.309, 6.241], [10.113, 2.678, 6.917], [5.676, 0.878, 5.119], [3.85, 4.73, 12.171], [7.445, 2.252, 6.624], [4.951, 5.879, 9.796], [2.158, 2.069, 6.395], [5.966, 9.377, 11.471], [2.629, 6.923, 6.013], [1.849, 1.568, 12.542], [1.363, 6.406, 8.342], [0.937, 7.89, 10.631], [7.486, 5.762, 8.575], [6.693, 7.176, 8.462], [5.198, 10.013, 5.938], [8.302, 0.301, 9.808], [8.448, 8.192, 6.374], [9.409, 0.414, 10.988], [0.043, 5.426, 10.462], [10.499, 6.681, 5.974], [5.989, 3.708, 5.251], [3.796, 3.444, 9.926], [2.422, 6.984, 17.946], [3.377, 1.341, 7.191], [2.059, 7.6, 13.078], [1.363, 6.176, 6.714], [9.77, 0.273, 12.576], [5.959, 2.256, 6.001], [4.83, 10.421, 12.061], [1.162, 3.162, 7.077], [6.44, 9.789, 6.959], [9.011, 4.402, 12.33], [1.174, 6.457, 9.912], [0.085, 9.398, 12.718], [8.837, 1.728, 7.222], [5.156, 6.067, 5.882], [8.263, 9.516, 8.777], [6.666, 4.734, 7.621], [5.213, 7.354, 9.079], [2.608, 4.433, 13.17], [4.788, 8.552, 5.335], [7.752, 8.824, 16.231], [7.828, 5.224, 10.021], [4.737, 2.256, 7.101], [6.559, 8.734, 12.835], [1.644, 3.34, 8.633], [6.424, 5.077, 6.027], [4.058, 10.472, 13.506], [10.448, 5.944, 15.491], [2.513, 0.216, 13.092], [2.616, 2.768, 13.351], [8.926, 6.031, 7.892], [8.643, 1.626, 8.829], [3.774, 10.405, 6.607], [3.852, 4.956, 10.541], [10.269, 5.376, 12.051], [4.245, 7.67, 7.838], [7.83, 5.786, 5.526], [5.302, 8.449, 10.29], [1.404, 4.589, 6.39], [1.056, 4.705, 12.832], [0.76, 7.99, 12.292], [8.938, 6.659, 6.381], [8.978, 0.225, 6.609], [6.95, 0.002, 10.724], [2.813, 1.052, 8.688], [2.536, 5.831, 10.441], [2.571, 2.415, 9.589], [1.947, 1.885, 10.972], [7.586, 4.449, 11.405], [6.695, 5.483, 12.288], [8.029, 9.513, 7.167], [4.0, 1.367, 19.14], [9.508, 1.587, 23.454], [4.26, 9.42, 22.353], [0.761, 7.981, 23.878], [6.009, 1.585, 23.455], [7.786, 3.044, 18.214], [9.508, 6.836, 23.453], [4.243, 9.59, 20.238], [2.51, 8.304, 22.061], [7.758, 9.423, 22.357], [2.509, 6.833, 23.45], [4.361, 6.822, 19.611], [0.755, 5.541, 23.82], [0.759, 4.17, 22.352], [9.439, 5.748, 19.614], [7.754, 5.543, 23.827], [2.488, 0.242, 19.784], [0.742, 9.588, 20.205], [7.76, 2.735, 23.88], [7.81, 9.736, 20.273], [6.009, 3.056, 22.065], [7.646, 6.57, 14.933], [7.76, 7.985, 23.881], [4.258, 7.982, 23.879], [7.757, 4.173, 22.355], [5.908, 9.399, 18.346], [7.847, 8.764, 18.296], [5.993, 0.422, 19.69], [7.509, 7.045, 19.424], [2.509, 3.053, 22.06], [4.257, 2.732, 23.879], [4.146, 8.303, 18.302], [7.754, 0.294, 23.829], [9.497, 0.334, 21.87], [0.476, 2.407, 16.914], [2.406, 4.048, 18.402], [0.761, 2.732, 23.878], [2.504, 0.329, 21.868], [2.397, 5.664, 19.64], [9.539, 4.475, 18.077], [0.66, 6.911, 19.75], [6.12, 8.221, 14.932], [2.476, 9.539, 18.136], [5.108, 6.605, 14.257], [0.296, 1.537, 12.953], [0.759, 9.42, 22.352], [9.507, 8.308, 22.065], [6.004, 0.333, 21.869], [0.755, 0.291, 23.822], [4.259, 4.171, 22.352], [2.505, 5.579, 21.868], [9.719, 9.711, 18.216], [4.385, 9.284, 14.508], [6.009, 6.834, 23.454], [6.003, 5.582, 21.867], [6.067, 5.674, 19.766], [6.157, 2.379, 19.315], [6.03, 4.537, 18.115], [4.259, 0.291, 23.825], [0.347, 8.474, 16.159], [6.01, 8.306, 22.066], [4.214, 2.796, 16.582], [9.496, 5.583, 21.868], [4.396, 3.231, 18.523], [9.555, 0.51, 19.762], [9.508, 3.058, 22.065], [2.509, 1.584, 23.452], [0.774, 8.305, 18.255], [4.258, 5.54, 23.824], [0.667, 4.469, 20.206], [7.788, 4.521, 20.207], [4.244, 4.402, 20.229], [0.552, 3.137, 18.499], [4.613, 1.34, 14.22], [9.22, 0.469, 16.096], [8.644, 0.466, 13.682], [7.006, 3.014, 11.256], [9.348, 2.42, 19.351], [9.941, 3.716, 15.184], [10.058, 6.869, 12.612], [9.468, 7.261, 15.922], [3.091, 4.7, 14.682], [4.94, 7.792, 16.584], [6.417, 5.48, 14.044], [5.866, 3.732, 14.459], [6.701, 1.618, 12.972], [1.052, 1.572, 19.483], [9.39, 7.18, 17.844], [8.095, 2.669, 16.346], [7.764, 0.733, 18.401], [4.236, 3.058, 14.884], [2.715, 7.181, 15.252]]}, "structure_after_r2SCAN": {"cell_angstrom": [10.5, 10.5, 29.0], "elements": "Si O O O O O O Si O Si O O Si O Si Si O O O O O O O Si O Si Si Si O Si O O Si O Si O O O Si Si O O O O O O Si Si O O O O O O Si Si O O O O O Si Si O O O O Si O Si O Si O Hf Hf O Hf Hf Hf O O Hf Hf O O Hf Hf O Hf O O O O O O O Hf O Hf Hf O O O Hf O O O O O O Hf O O Hf O O O Hf O O O Hf O O O Hf O Hf O O O O O O O Hf Hf O Hf Hf O O O O Ti O Sr O O O Sr O Ti O O Ti O Sr O O O O Ti Sr", "tags": "00010101010100010110011010101001110000010110100111100011001011001011111012222121222122121121212221111221221122111111122222211221112121211221211111111111111111111111", "positions_angstrom": [[4.192, 7.309, 6.241], [10.113, 2.678, 6.917], [5.676, 0.878, 5.119], [3.763, 4.714, 12.168], [7.445, 2.252, 6.624], [4.911, 5.888, 9.8], [2.158, 2.069, 6.395], [5.921, 9.407, 11.411], [2.629, 6.923, 6.013], [1.737, 1.556, 12.483], [1.363, 6.406, 8.342], [0.816, 7.884, 10.584], [7.486, 5.762, 8.575], [6.693, 7.176, 8.462], [5.198, 10.013, 5.938], [8.279, 0.31, 9.786], [8.448, 8.192, 6.374], [9.41, 0.38, 10.934], [0.004, 5.387, 10.405], [10.499, 6.681, 5.974], [5.989, 3.708, 5.251], [3.774, 3.44, 9.947], [2.222, 7.034, 17.767], [3.377, 1.341, 7.191], [1.929, 7.538, 12.995], [1.363, 6.176, 6.714], [9.68, 0.242, 12.526], [5.959, 2.256, 6.001], [4.752, 10.43, 11.96], [1.162, 3.162, 7.077], [6.44, 9.789, 6.959], [8.939, 4.354, 12.281], [1.127, 6.449, 9.897], [-0.038, 9.355, 12.717], [8.837, 1.728, 7.222], [5.156, 6.067, 5.882], [8.263, 9.516, 8.777], [6.666, 4.734, 7.621], [5.213, 7.354, 9.079], [2.495, 4.423, 13.131], [4.788, 8.552, 5.335], [7.573, 8.855, 16.04], [7.804, 5.236, 10.026], [4.737, 2.256, 7.101], [6.481, 8.754, 12.781], [1.644, 3.34, 8.633], [6.424, 5.077, 6.027], [3.944, 10.446, 13.382], [10.322, 5.928, 15.372], [2.403, 0.18, 12.959], [2.496, 2.751, 13.302], [8.926, 6.031, 7.892], [8.643, 1.626, 8.829], [3.774, 10.405, 6.607], [3.805, 4.967, 10.54], [10.177, 5.349, 11.978], [4.245, 7.67, 7.838], [7.83, 5.786, 5.526], [5.269, 8.47, 10.251], [1.404, 4.589, 6.39], [0.945, 4.683, 12.79], [0.627, 7.961, 12.238], [8.938, 6.659, 6.381], [8.978, 0.225, 6.609], [6.922, 0.024, 10.694], [2.813, 1.052, 8.688], [2.489, 5.845, 10.454], [2.557, 2.412, 9.584], [1.834, 1.91, 10.927], [7.517, 4.39, 11.355], [6.586, 5.374, 12.248], [8.029, 9.513, 7.167], [3.794, 1.448, 19.05], [9.283, 1.645, 23.22], [4.035, 9.478, 22.119], [0.536, 8.039, 23.643], [5.784, 1.643, 23.22], [7.585, 3.069, 17.963], [9.283, 6.894, 23.219], [4.025, 9.622, 20.004], [2.285, 8.362, 21.826], [7.533, 9.481, 22.122], [2.285, 6.891, 23.216], [4.158, 6.867, 19.417], [0.531, 5.598, 23.586], [0.534, 4.228, 22.117], [9.229, 5.768, 19.38], [7.529, 5.601, 23.592], [2.269, 0.284, 19.554], [0.525, 9.626, 19.979], [7.535, 2.793, 23.646], [7.585, 9.782, 20.04], [5.784, 3.114, 21.831], [7.504, 6.524, 14.853], [7.535, 8.042, 23.647], [4.034, 8.039, 23.645], [7.533, 4.231, 22.12], [5.697, 9.488, 18.116], [7.618, 8.8, 18.088], [5.777, 0.485, 19.473], [7.266, 7.081, 19.19], [2.284, 3.111, 21.825], [4.032, 2.79, 23.645], [3.952, 8.356, 18.129], [7.529, 0.352, 23.595], [9.272, 0.392, 21.635], [0.286, 2.428, 16.684], [2.202, 4.099, 18.178], [0.537, 2.79, 23.644], [2.28, 0.387, 21.634], [2.189, 5.708, 19.415], [9.334, 4.504, 17.838], [0.445, 6.939, 19.544], [5.978, 8.202, 14.801], [2.274, 9.583, 17.914], [4.968, 6.584, 14.12], [0.195, 1.507, 12.936], [0.535, 9.478, 22.118], [9.283, 8.366, 21.831], [5.779, 0.39, 21.635], [0.531, 0.348, 23.588], [4.034, 4.228, 22.118], [2.281, 5.637, 21.633], [9.493, 9.729, 18.013], [4.241, 9.246, 14.372], [5.784, 6.891, 23.219], [5.778, 5.64, 21.633], [5.852, 5.703, 19.53], [5.96, 2.426, 19.074], [5.792, 4.568, 17.865], [4.035, 0.348, 23.59], [0.164, 8.478, 15.988], [5.785, 8.364, 21.831], [3.978, 2.607, 16.458], [9.272, 5.641, 21.634], [4.183, 3.266, 18.325], [9.337, 0.559, 19.536], [9.284, 3.115, 21.831], [2.284, 1.642, 23.218], [0.567, 8.344, 18.066], [4.034, 5.597, 23.589], [0.446, 4.5, 19.969], [7.57, 4.559, 19.964], [4.029, 4.45, 20.005], [0.342, 3.174, 18.266], [4.483, 1.305, 14.107], [9.08, 0.485, 15.926], [8.506, 0.454, 13.569], [6.981, 2.949, 11.147], [9.145, 2.469, 19.118], [9.772, 3.717, 14.937], [9.918, 6.838, 12.529], [9.309, 7.236, 15.751], [2.957, 4.672, 14.649], [4.789, 7.774, 16.458], [6.261, 5.429, 13.998], [5.701, 3.694, 14.418], [6.584, 1.641, 12.93], [0.826, 1.591, 19.232], [9.185, 7.195, 17.662], [7.914, 2.681, 16.097], [7.573, 0.798, 18.19], [4.069, 3.001, 14.792], [2.568, 7.154, 15.165]]}, "run_times": ["melt and quench of 2 cells with the learned potential PET-MAD, 64 runs (164 atoms): 2,207 to 5,026 s each on 4 vCPUs (AMD EPYC, Intel Xeon).", "r²SCAN relaxation, 128 runs (164 atoms): 118 to 1,129 s each on 16 vCPUs (AMD EPYC, Intel Xeon).", "HSE06 single point, 4 runs (164 atoms): 443 to 894 s each on 16 vCPUs (AMD EPYC, Intel Xeon)."]}